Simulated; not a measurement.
{"formula": "Rb4Na2BiSb", "space_group": "P-6m2", "property": "spin–orbit splittings at the band edges", "method": {"name": "r²SCAN with spin–orbit coupling", "program": "dft", "known_error": "In our tests on 11 semiconductors with no atom heavier than tellurium, r²SCAN's split-off energies were typically 5% under the measured ones (in Carrier and Wei, arXiv:cond-mat/0403409), while its gaps are usually too narrow, and its spin splittings have had only one test against measurement (Sakano et al., arXiv:1205.3005)."}, "notes": ["The bands, and so the gap, were made self-consistent with spin–orbit coupling, with no atom moved.", "The remaining notes are on the crystal's structure and ground state.", "The ground state's two gaps alone don't show whether spin–orbit coupling has inverted the bands.", "Without spin–orbit coupling, the gap in r²SCAN+rVV10 of a compound of Pb, Bi or Po can be far wider than the real one, as it is in PbTe and Bi₂Te₃.", "With spin–orbit coupling a gap in r²SCAN+rVV10 is usually too narrow, unless the bands are inverted, so it needn't be nearer the real one than the gap without."], "caution": "Some of these results are doubtful; see the notes after them.", "values": {"r²SCAN_gap_without_the_coupling_eV": 0.51, "r²SCAN_gap_with_the_coupling_eV": 0.12, "valence_top_at": "Γ", "conduction_bottom_at": "Γ", "valence_spin_splitting_meV": 0, "valence_spin_splitting_coefficient_α_eV_Å": "under 0.05", "conduction_spin_splitting_meV": 0, "conduction_spin_splitting_coefficient_α_eV_Å": "under 0.05"}, "structure": {"cell": {"a": 5.735, "c": 11.642}, "sites": [["Rb", "2g", 0, 0, 0.3378], ["Rb", "2h", "1/3", "2/3", 0.1667], ["Na", "1e", "2/3", "1/3", 0], ["Na", "1f", "2/3", "1/3", 0.5], ["Bi", "1a", 0, 0, 0], ["Sb", "1d", "1/3", "2/3", 0.5]], "relaxed_in": "r²SCAN+rVV10", "starting_structure": "a calculated one from the Open Quantum Materials Database"}, "ground_state": {"method": "r²SCAN+rVV10", "program": "dft", "energy_above_hull_meV_per_atom": 1, "magnetic_order": "none"}, "notes_on_the_results": {"notes": ["In so narrow a gap the coupling may have inverted the bands, which this calculation doesn't check.", "Without the coupling, neither edge is a threefold level that lies clear of the other bands, so no split-off energy is given.", "Spins at the valence edge: the band's two branches lie within 1 meV of each other. Near Γ they have no splitting that is linear in k, or one with a coefficient under 0.05 eV Å.", "Spins at the conduction edge: the band's two branches lie within 1 meV of each other. Near Γ they have no splitting that is linear in k, or one with a coefficient under 0.05 eV Å."]}, "run_times": {"this_property": ["r²SCAN single point, 2 runs (8 atoms): 6 s (32 k-points) and 10 s (196 k-points) on 4 vCPUs (AMD EPYC).", "r²SCAN single point with band energies, 2 runs (8 atoms, 108 k-points): 7 s (bands at 3 k-points) and 17 s (bands at 60 k-points) on 4 vCPUs (AMD EPYC).", "r²SCAN+SOC single point with band energies (8 atoms, 75 k-points, with a search for the band edges over many further k-points): 21 s on 16 vCPUs (AMD EPYC).", "Together these used 8.3 vCPU-minutes."]}}